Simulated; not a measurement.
{"formula": "C12H14N2O3", "space_group": "P-1", "property": "band gap", "method": {"name": "HSE06, without phonons or spin–orbit coupling, but for the values that name the coupling", "program": "dft", "known_error": ""}, "notes": ["HSE06's band edges were sought on its k-mesh, at points where the ground state's bands lie at or near their edges, and where its own levels pointed to a narrower gap. So a place that symmetry doesn't fix is usually taken from those bands, and is only rough.", "Coordinates of k are in the reciprocal axes of the conventional cell."], "caution": "The crystal's structure or ground state is in some doubt; see the notes after the results.", "structure": {"cell": {"a": 5.312, "b": 10.093, "c": 10.085, "alpha": 81.42, "beta": 78.33, "gamma": 84.87}, "sites": [["C", "2i", 0.0228, 0.4035, 0.2657], ["C", "2i", 0.0406, 0.6476, 0.2324], ["C", "2i", 0.1301, 0.3462, 0.8601], ["C", "2i", 0.1201, 0.5173, 0.2937], ["C", "2i", 0.0982, 0.8885, 0.1706], ["C", "2i", 0.125, 0.7817, 0.4021], ["C", "2i", 0.153, 0.5852, 0.82], ["C", "2i", 0.2288, 0.4596, 0.884], ["C", "2i", 0.3081, 0.0038, 0.3216], ["C", "2i", 0.3064, 0.981, 0.1761], ["C", "2i", 0.337, 0.8694, 0.4103], ["C", "2i", 0.33, 0.4943, 0.3716], ["H", "2i", 0.0635, 0.1692, 0.5588], ["H", "2i", 0.0927, 0.0615, 0.7983], ["H", "2i", 0.0937, 0.3059, 0.3084], ["H", "2i", 0.137, 0.685, 0.465], ["H", "2i", 0.1174, 0.8665, 0.0662], ["H", "2i", 0.1254, 0.0563, 0.3623], ["H", "2i", 0.1953, 0.2501, 0.9088], ["H", "2i", 0.2748, 0.0763, 0.1128], ["H", "2i", 0.3253, 0.8816, 0.5174], ["H", "2i", 0.3655, 0.4514, 0.9514], ["H", "2i", 0.4505, 0.579, 0.366], ["H", "2i", 0.4623, 0.0683, 0.322], ["H", "2i", 0.5245, 0.8181, 0.3765], ["H", "2i", 0.4941, 0.9365, 0.1309], ["O", "2i", 0.1681, 0.8141, 0.7973], ["O", "2i", 0.3796, 0.386, 0.4359], ["O", "2i", 0.4226, 0.6916, 0.9159], ["N", "2i", 0.1258, 0.7618, 0.2604], ["N", "2i", 0.2542, 0.7037, 0.8456]], "relaxed_in": "r²SCAN+rVV10", "starting_structure": "a measured one from the Crystallography Open Database"}, "values": {"band_gap_eV": 2.74, "gap_type": "indirect, but nearly direct", "valence_top_at": "zone-boundary point k = (0.5, 0, 0.5)", "conduction_bottom_at": "near k = (0.37, 0.01, −0.12)", "least_direct_gap_eV": 2.77, "least_direct_gap_at": "near k = (−0.46, 0.09, 0.32)", "band_gap_with_spin_orbit_eV": 2.74}, "ground_state": {"method": "r²SCAN+rVV10", "program": "dft", "energy_above_hull_meV_per_atom": 289, "band_gap_eV": 2.0, "magnetic_order": "none"}, "notes_on_the_results": {"notes": ["Spin–orbit coupling doesn't change the gap in r²SCAN on this structure, and so is taken not to change HSE06's.", "The remaining notes are on the crystal's structure and ground state.", "Its volume ends 9% smaller and its cell's a ends 7% shorter than in the measured structure from which it began. The calculation leaves out thermal and zero-point expansion."]}, "run_times": {"this_property": ["HSE06 single point with band energies (62 atoms, 20 k-points, bands at 10 k-points): 58 s on 32 vCPUs (Intel Xeon).", "r²SCAN single point, 2 runs (62 atoms): 9 s (20 k-points) and 17 s (84 k-points) on 16 vCPUs.", "r²SCAN single point with band energies, 3 runs (62 atoms, 20 k-points): from 10 s (bands at 15 k-points) to 23 s (bands at 75 k-points) on 16 vCPUs (AMD EPYC), summing to 53 s.", "r²SCAN+SOC single point with band energies (62 atoms, 20 k-points, with a search for the band edges over many further k-points): 20 s on 16 vCPUs (AMD EPYC).", "Together these used 57 vCPU-minutes.", "Of these, the runs added for a study of the band edges with spin–orbit coupling (methods run: r²SCAN, r²SCAN+SOC) used 26 vCPU-minutes.", "A calculation may also rest on runs that weren't added for it."]}}